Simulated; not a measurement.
{"series": "Core levels of the products of the adsorption of SF6 on Si₀.₅Ge₀.₅(100)", "what_changes": "how the surface is ended", "about": "These values are gathered from the members' own records, and the series may have further members that aren't given here. A pair of members is compared in the methods that have both. The methods disagree on it if two put it in opposite orders, each by more than any stated margin, and it's otherwise too close to tell if one is within that margin. Signs are counted likewise. A percentage is null where the mean size is within the margin. Agreement between methods doesn't show that they're right.", "quantities": [{"quantity": "S 2p3/2 binding energy from the clean face's vacuum level, in eV", "methods_and_checks": ["Plane-wave PAW DFT in VASP 6.6.1, as the difference of total energies with and without a core hole, corrected on a surface for the hole's periodic images. Each functional takes the same structure, which r²SCAN+rVV10 in our DFT code relaxed, mostly from a learned potential's proposal. Each element's binding energies are tied to one measured line, so the functionals' agreement on their size shows little, and it's their changes between members that test them. The runs have a frozen core, and on our test molecules r²SCAN's 2p shifts of Al, Si, P and S were on average 6 to 7% larger than all-electron PySCF's, by up to 0.6 eV, and some metals' were off by as large a share or more. A small shift whose initial- and final-state parts nearly cancel can be off by a larger one. A member with unlike atoms of an element gives the sort that its note names. Unless the quantity names an element, that atom can be of another element from one member to the next, as the one that binds comes first. Outside metals each face has its own zero, its vacuum level, so a change of binding energy between faces includes that of their potentials, and spectra wouldn't show it as it stands. Members can differ in their site and coverage, and their own records have the known errors."], "members": [{"member": "bare Si₀.₅Ge₀.₅(100), with buckled dimers (p(2×2))", "note": "2p3/2 of S in F3S, bonded to 3 F, and to Ge of the surface; its own record has a doubt; its sort is unchecked against measurements. Its energy was slow to settle, probably as electrons drifted into a level that the hole pulls down, so every functional's value may include some or all of that transfer.", "r²SCAN": 171.11, "HSE06": 171.38, "PBEsol": 170.9}, {"member": "Si₀.₅Ge₀.₅(100)-(2×1), with one H on each dimer atom", "note": "2p3/2 of S in F4S (which has no bond to the surface), bonded to 4 F; its own record has a doubt; its sort is unchecked against measurements. Its energy was slow to settle, probably as electrons drifted into a level that the hole pulls down, so every functional's value may include some or all of that transfer.", "HSE06": 174.4, "PBEsol": 173.52}, {"member": "Si₀.₅Ge₀.₅(100), with OH on each dimer's Si and H on its Ge, on alternate sides of the row", "note": "2p3/2 of S in F4S (which has no bond to the surface), bonded to 4 F; its own record has a doubt; its sort is unchecked against measurements. Its energy was slow to settle, probably as electrons drifted into a level that the hole pulls down, so every functional's value may include some or all of that transfer.", "r²SCAN": 173.52, "HSE06": 174.19, "PBEsol": 173.25}]}, {"quantity": "shift from free SF6's S bonded to 6 F, in eV", "methods_and_checks": ["Plane-wave PAW DFT in VASP 6.6.1, as the difference of total energies with and without a core hole, corrected on a surface for the hole's periodic images. Each functional takes the same structure, which r²SCAN+rVV10 in our DFT code relaxed, mostly from a learned potential's proposal. Each element's binding energies are tied to one measured line, so the functionals' agreement on their size shows little, and it's their changes between members that test them. The runs have a frozen core, and on our test molecules r²SCAN's 2p shifts of Al, Si, P and S were on average 6 to 7% larger than all-electron PySCF's, by up to 0.6 eV, and some metals' were off by as large a share or more. A small shift whose initial- and final-state parts nearly cancel can be off by a larger one. A member with unlike atoms of an element gives the sort that its note names. Unless the quantity names an element, that atom can be of another element from one member to the next, as the one that binds comes first. Outside metals each face has its own zero, its vacuum level, so a change of binding energy between faces includes that of their potentials, and spectra wouldn't show it as it stands. Members can differ in their site and coverage, and their own records have the known errors."], "members": [{"member": "bare Si₀.₅Ge₀.₅(100), with buckled dimers (p(2×2))", "note": "2p3/2 of S in F3S, bonded to 3 F, and to Ge of the surface; counted from free SF6's S bonded to 6 F; its own record has a doubt; its sort is unchecked against measurements. Its energy was slow to settle, probably as electrons drifted into a level that the hole pulls down, so every functional's value may include some or all of that transfer.", "r²SCAN": -8.98, "HSE06": -9.01, "PBEsol": -8.67}, {"member": "Si₀.₅Ge₀.₅(100)-(2×1), with one H on each dimer atom", "note": "2p3/2 of S in F4S (which has no bond to the surface), bonded to 4 F; counted from free SF6's S bonded to 6 F; its own record has a doubt; its sort is unchecked against measurements. Its energy was slow to settle, probably as electrons drifted into a level that the hole pulls down, so every functional's value may include some or all of that transfer.", "r²SCAN": -6.26, "HSE06": -5.99, "PBEsol": -6.06}, {"member": "Si₀.₅Ge₀.₅(100), with OH on each dimer's Si and H on its Ge, on alternate sides of the row", "note": "2p3/2 of S in F4S (which has no bond to the surface), bonded to 4 F; counted from free SF6's S bonded to 6 F; its own record has a doubt; its sort is unchecked against measurements. Its energy was slow to settle, probably as electrons drifted into a level that the hole pulls down, so every functional's value may include some or all of that transfer.", "r²SCAN": -6.57, "HSE06": -6.2, "PBEsol": -6.32}], "agreement": {"margin": 0.1, "all methods": {"on_each_member's_sign": {"agree": 3, "disagree": 0}, "on_each_pair's_order": {"agree": 3, "disagree": 0}}, "HSE06 against r²SCAN": {"on_each_member's_sign": {"agree": 3, "disagree": 0}, "on_each_pair's_order": {"agree": 3, "disagree": 0}, "mean_difference": 0.203, "mean_absolute_difference_as_percent_of_the_mean_size": 3.1, "mean_absolute_difference_in_changes_between_members_as_percent_of_their_mean_size": 14.7}, "PBEsol against r²SCAN": {"on_each_member's_sign": {"agree": 3, "disagree": 0}, "on_each_pair's_order": {"agree": 3, "disagree": 0}, "mean_difference": 0.253, "mean_absolute_difference_as_percent_of_the_mean_size": 3.5, "mean_absolute_difference_in_changes_between_members_as_percent_of_their_mean_size": 4.0}}}, {"quantity": "F 1s binding energy from the clean face's vacuum level, in eV", "methods_and_checks": ["Plane-wave PAW DFT in VASP 6.6.1, as the difference of total energies with and without a core hole, corrected on a surface for the hole's periodic images. Each functional takes the same structure, which r²SCAN+rVV10 in our DFT code relaxed, mostly from a learned potential's proposal. Each element's binding energies are tied to one measured line, so the functionals' agreement on their size shows little, and it's their changes between members that test them. The runs have a frozen core, and on our test molecules r²SCAN's 2p shifts of Al, Si, P and S were on average 6 to 7% larger than all-electron PySCF's, by up to 0.6 eV, and some metals' were off by as large a share or more. A small shift whose initial- and final-state parts nearly cancel can be off by a larger one. A member with unlike atoms of an element gives the sort that its note names. Unless the quantity names an element, that atom can be of another element from one member to the next, as the one that binds comes first. Outside metals each face has its own zero, its vacuum level, so a change of binding energy between faces includes that of their potentials, and spectra wouldn't show it as it stands. Members can differ in their site and coverage, and their own records have the known errors."], "members": [{"member": "bare Si₀.₅Ge₀.₅(100), with buckled dimers (p(2×2))", "note": "1s of F, bonded to Si of the surface; its sort is unchecked against measurements", "r²SCAN": 690.32, "HSE06": 690.17, "PBEsol": 690.23}, {"member": "Si₀.₅Ge₀.₅(100)-(2×1), with one H on each dimer atom", "note": "1s of F, bonded to Si of the surface; its sort is unchecked against measurements", "r²SCAN": 690.6, "HSE06": 690.49, "PBEsol": 690.49}, {"member": "Si₀.₅Ge₀.₅(100), with OH on each dimer's Si and H on its Ge, on alternate sides of the row", "note": "1s of F, bonded to Si of the surface; the mean of 1 at 690.20 and 1 at 690.19 in r²SCAN; its sort is unchecked against measurements", "r²SCAN": 690.19, "HSE06": 690.1, "PBEsol": 690.11}], "agreement": {"margin": 0.1, "all methods": {"on_each_member's_sign": {"agree": 3, "disagree": 0}, "on_each_pair's_order": {"agree": 2, "disagree": 0, "too_close_to_tell": 1}}, "HSE06 against r²SCAN": {"on_each_member's_sign": {"agree": 3, "disagree": 0}, "on_each_pair's_order": {"agree": 2, "disagree": 0, "too_close_to_tell": 1}, "mean_difference": -0.117, "mean_absolute_difference_as_percent_of_the_mean_size": 0.0, "mean_absolute_difference_in_changes_between_members_as_percent_of_their_mean_size": 14.6}, "PBEsol against r²SCAN": {"on_each_member's_sign": {"agree": 3, "disagree": 0}, "on_each_pair's_order": {"agree": 3, "disagree": 0}, "mean_difference": -0.0933, "mean_absolute_difference_as_percent_of_the_mean_size": 0.0, "mean_absolute_difference_in_changes_between_members_as_percent_of_their_mean_size": 7.3}}}, {"quantity": "shift from free SF6's F bonded to S, in eV", "methods_and_checks": ["Plane-wave PAW DFT in VASP 6.6.1, as the difference of total energies with and without a core hole, corrected on a surface for the hole's periodic images. Each functional takes the same structure, which r²SCAN+rVV10 in our DFT code relaxed, mostly from a learned potential's proposal. Each element's binding energies are tied to one measured line, so the functionals' agreement on their size shows little, and it's their changes between members that test them. The runs have a frozen core, and on our test molecules r²SCAN's 2p shifts of Al, Si, P and S were on average 6 to 7% larger than all-electron PySCF's, by up to 0.6 eV, and some metals' were off by as large a share or more. A small shift whose initial- and final-state parts nearly cancel can be off by a larger one. A member with unlike atoms of an element gives the sort that its note names. Unless the quantity names an element, that atom can be of another element from one member to the next, as the one that binds comes first. Outside metals each face has its own zero, its vacuum level, so a change of binding energy between faces includes that of their potentials, and spectra wouldn't show it as it stands. Members can differ in their site and coverage, and their own records have the known errors."], "members": [{"member": "bare Si₀.₅Ge₀.₅(100), with buckled dimers (p(2×2))", "note": "1s of F, bonded to Si of the surface; counted from free SF6's F bonded to S; its sort is unchecked against measurements", "r²SCAN": -4.56, "HSE06": -4.72, "PBEsol": -4.57}, {"member": "Si₀.₅Ge₀.₅(100)-(2×1), with one H on each dimer atom", "note": "1s of F, bonded to Si of the surface; counted from free SF6's F bonded to S; its sort is unchecked against measurements", "r²SCAN": -4.28, "HSE06": -4.4, "PBEsol": -4.3}, {"member": "Si₀.₅Ge₀.₅(100), with OH on each dimer's Si and H on its Ge, on alternate sides of the row", "note": "1s of F, bonded to Si of the surface; the mean of 1 at -4.68 and 1 at -4.69 in r²SCAN; counted from free SF6's F bonded to S; its sort is unchecked against measurements", "r²SCAN": -4.69, "HSE06": -4.79, "PBEsol": -4.68}], "agreement": {"margin": 0.1, "all methods": {"on_each_member's_sign": {"agree": 3, "disagree": 0}, "on_each_pair's_order": {"agree": 2, "disagree": 0, "too_close_to_tell": 1}}, "HSE06 against r²SCAN": {"on_each_member's_sign": {"agree": 3, "disagree": 0}, "on_each_pair's_order": {"agree": 2, "disagree": 0, "too_close_to_tell": 1}, "mean_difference": -0.127, "mean_absolute_difference_as_percent_of_the_mean_size": 2.8, "mean_absolute_difference_in_changes_between_members_as_percent_of_their_mean_size": 14.6}, "PBEsol against r²SCAN": {"on_each_member's_sign": {"agree": 3, "disagree": 0}, "on_each_pair's_order": {"agree": 3, "disagree": 0}, "mean_difference": -0.00667, "mean_absolute_difference_as_percent_of_the_mean_size": 0.3, "mean_absolute_difference_in_changes_between_members_as_percent_of_their_mean_size": 7.3}}}, {"quantity": "shift from the substrate's own line, of a surface atom that the species has changed, in eV", "methods_and_checks": ["Plane-wave PAW DFT in VASP 6.6.1, as the difference of total energies with and without a core hole, corrected on a surface for the hole's periodic images. Each functional takes the same structure, which r²SCAN+rVV10 in our DFT code relaxed, mostly from a learned potential's proposal. Each element's binding energies are tied to one measured line, so the functionals' agreement on their size shows little, and it's their changes between members that test them. The runs have a frozen core, and on our test molecules r²SCAN's 2p shifts of Al, Si, P and S were on average 6 to 7% larger than all-electron PySCF's, by up to 0.6 eV, and some metals' were off by as large a share or more. A small shift whose initial- and final-state parts nearly cancel can be off by a larger one. A member with unlike atoms of an element gives the sort that its note names. Unless the quantity names an element, that atom can be of another element from one member to the next, as the one that binds comes first. Outside metals each face has its own zero, its vacuum level, so a change of binding energy between faces includes that of their potentials, and spectra wouldn't show it as it stands. Members can differ in their site and coverage, and their own records have the known errors."], "members": [{"member": "bare Si₀.₅Ge₀.₅(100), with buckled dimers (p(2×2))", "note": "2p3/2 of surface Si bonded to Si and 2 Ge, and to F of the species; its sort is unchecked against measurements", "r²SCAN": 1.17, "HSE06": 1.2, "PBEsol": 1.05}, {"member": "Si₀.₅Ge₀.₅(100)-(2×1), with one H on each dimer atom", "note": "2p3/2 of surface Si bonded to Si and Ge, and to 2 F of the species; its sort is unchecked against measurements", "r²SCAN": 2.26, "HSE06": 2.28, "PBEsol": 2.02}, {"member": "Si₀.₅Ge₀.₅(100), with OH on each dimer's Si and H on its Ge, on alternate sides of the row", "note": "2p3/2 of surface Si bonded to O and 2 Ge, and to F of the species; its sort is unchecked against measurements", "r²SCAN": 2.08, "HSE06": 2.07, "PBEsol": 1.89}], "agreement": {"margin": 0.1, "all methods": {"on_each_member's_sign": {"agree": 3, "disagree": 0}, "on_each_pair's_order": {"agree": 3, "disagree": 0}}, "HSE06 against r²SCAN": {"on_each_member's_sign": {"agree": 3, "disagree": 0}, "on_each_pair's_order": {"agree": 3, "disagree": 0}, "mean_difference": 0.0133, "mean_absolute_difference_as_percent_of_the_mean_size": 1.1, "mean_absolute_difference_in_changes_between_members_as_percent_of_their_mean_size": 3.7}, "PBEsol against r²SCAN": {"on_each_member's_sign": {"agree": 3, "disagree": 0}, "on_each_pair's_order": {"agree": 3, "disagree": 0}, "mean_difference": -0.183, "mean_absolute_difference_as_percent_of_the_mean_size": 10.0, "mean_absolute_difference_in_changes_between_members_as_percent_of_their_mean_size": 11.0}}}]}